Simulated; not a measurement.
{"formula": "Sc3CrO6", "space_group": "R-3", "property": "the optical frequencies, with the atoms that move in each", "method": {"name": "lattice dynamics at Γ, starting from the crystal as relaxed in optB88-vdW", "program": "VASP 6.6.1", "run_in": "optB88-vdW", "as_run": ["VASP calculated the vibrations at Γ from displacements in optB88-vdW, for the relaxed crystal, in its magnetic order."], "in_general": "The harmonic frequencies at the zone centre of the primitive cell are calculated in the ground state's own method and magnetic order, for a metal or an insulator. They leave out the longitudinal shift, anharmonicity and the rest of the zone, so they can't show that a crystal is stable. Against 15 or more crystals' measurements, r²SCAN's and HSE06's highest frequency was typically 2 or 3% off, more if soft. Our DFT code gives the force constants, or VASP the forces on displaced atoms, from which our own scripts take them. The scripts impose the crystal's symmetry and the acoustic sum rule, and find the modes."}, "notes": ["VASP calculated the vibrations at Γ from displacements in optB88-vdW, for the relaxed crystal, in its magnetic order."], "values": {"lowest_optical_vibration_at_Γ_in_cm⁻¹": 160, "highest_vibration_at_Γ_without_the_longitudinal_shift_in_cm⁻¹": 675}, "structure": {"cell": {"a": 8.795, "c": 10.229}, "sites": [["Sc", "18f", 0.0429, 0.2673, 0.2045], ["Cr", "3a", 0, 0, 0], ["Cr", "3b", 0, 0, 0.5], ["O", "18f", 0.0242, 0.2083, 0.4006], ["O", "18f", 0.0274, 0.1868, 0.8786]], "relaxed_in": "optB88-vdW", "starting_structure": "a calculated one from the Alexandria database"}, "notes_on_the_results": {"notes": ["Optical vibrations at Γ in cm⁻¹, each with the element that has the largest share of its kinetic energy: 160 (×2, 57% Sc), 168 (51% Sc), 207 (90% Sc), 214 (×2, 42% Cr), 227 (×2, 87% Sc), 235 (65% Sc), 246 (91% Sc), 264 (×2, 51% O), 276 (63% Cr), 303 (×2, 40% O), 308 (×2, 63% O), 316 (63% O), 321 (×2, 42% O), 323 (55% O), 341 (68% O), 348 (×2, 55% O), 362 (×2, 61% O), 372 (84% O), 379 (×2, 63% Sc), 389 (×2, 62% O), 390 (75% O), 390 (92% O), 409 (×2, 86% O), 414 (65% O), 419 (×2, 60% O), 422 (81% O), 438 (97% O), 457 (59% O), 458 (×2, 77% O), 501 (×2, 93% O), 515 (75% O), 521 (×2, 90% O), 555 (×2, 99% O), 579 (96% O), 615 (×2, 91% O), 620 (×2, 97% O), 643 (96% O), 675 (98% O). In a polar crystal these are the transverse frequencies.", "Each element's frequency in cm⁻¹, if one of its atoms moved in every primitive cell, all in step, with the other atoms held, as a root mean square over sites and directions: Sc 300, Cr 329 and O 451. The root mean square of all the frequencies at Γ, with the three acoustic ones as zero, is 400 cm⁻¹."]}, "run_times": {"this_calculation": ["VASP, optB88-vdW forces in one displaced cell for Γ phonons, 20 runs (20 atoms, 81 k-points, spin-polarised): 7.1 to 14 min each on 16 vCPUs, summing to 3.4 h."]}}